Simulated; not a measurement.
{"formula": "CsNaSnO3", "space_group": "Cmcm", "property": "core-level shift in X-ray photoemission", "of": {"line": "Sn 3d", "reference": "white tin, in space group 141"}, "method": {"name": "r²SCAN without spin–orbit coupling, with a core electron taken out of one atom in a supercell of 36 atoms, and the valence electrons relaxed (ΔSCF). Our own script subtracts the reference crystal's result", "program": "VASP 6.6.1, with our DFT code and pydefect 0.10.1 for a charged supercell's images", "known_error": "In our tests on 16 lines of oxides with a gap, 11 shifts were 0.4 to 1.5 eV above the measured ones, by 1.1 on average, and the others, which were Ti's and those of the narrow-gap Bi₂O₂Se, were up to 0.8 below them."}, "notes": ["The hole leaves the supercell charged. The screening part includes a correction of +0.75 eV for its periodic images, with the electrons' permittivity of 3.0 to 3.5 that our DFT code gives in r²SCAN.", "Counted from the valence band's top, as the known error's measurements of such crystals are too, a shift tells as much of that top as of the atom's charge. Counted from the Fermi level, as most spectra are, the line would lie higher by up to that top's real distance from the conduction band. The top is r²SCAN's, whose error differs between kinds of state, so a small shift between two crystals with unlike tops may be the functional's.", "A positive shift is a higher binding energy than the reference's. The initial-state part is from the level's depth in the ground state, and the screening part is positive where the hole is screened less well than in the reference. Satellites, vibrations and surfaces are left out.", "The level's depth is from the crystal's own cell, and the screening part from two runs of the supercell with the same settings, with the hole and without. There the hole's atom is a species of its own, and the others may have softer PAW files.", "The reference was calculated at its measured structure.", "The remaining notes are on the crystal's structure and ground state.", "The gap in r²SCAN is typically 20 to 30% too narrow, by our tests."], "structure": {"cell": {"a": 6.118, "b": 11.572, "c": 5.837}, "sites": [["Cs", "4c", 0, 0.2311, 0.25], ["Na", "4c", 0, 0.9217, 0.25], ["Sn", "4c", 0, 0.5541, 0.25], ["O", "4c", 0, 0.7212, 0.25], ["O", "8e", 0.2811, 0, 0]], "relaxed_in": "r²SCAN", "starting_structure": "a calculated one from the Open Quantum Materials Database"}, "values": {"binding_energy_from_the_valence_band_top_eV": 484.83, "binding_energy_shift_eV": -0.07, "initial_state_part_eV": -2.06, "screening_part_eV": 1.98, "counted_from": "the valence band's top", "reference_counted_from": "the Fermi level"}, "ground_state": {"method": "r²SCAN", "program": "our DFT code", "energy_above_hull_meV_per_atom": 48, "magnetic_order": "none"}, "notes_on_the_results": {"notes": ["The remaining notes are on the crystal's structure and ground state.", "The crystal's relaxation began in space group C2/c with 12 atoms in the primitive cell, and ended within 0.03 Å of the higher symmetry of space group Cmcm."]}, "run_times": {"this_property": ["Our DFT code, r²SCAN DFPT permittivity and Born charges with their ground state (12 atoms, 90 k-points, further k-points of its own for the field's response): 31 s on 16 vCPUs (Intel Xeon).", "pydefect, image-charge correction: 2 s on 4 vCPUs (AMD EPYC).", "Its runs, timed or not, include those on its reference."]}}